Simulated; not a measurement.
{"formula": "KHoS2", "space_group": "R-3m", "property": "Seebeck coefficient against doping and temperature", "of": {"carriers": "electrons"}, "method": {"name": "Boltzmann equation at a constant relaxation time, on HSE06's bands without spin–orbit coupling, as our own script fitted them to its levels and r²SCAN's", "program": "Our DFT code and BoltzTraP2 26.3.1", "known_error": "In our only tests with gaps over 1 eV in r²SCAN, on three oxides and TiCoSb, whose gaps reach 2.2 eV, it fell short of all 14 measured coefficients, typically by a third. Those tests were with spin–orbit coupling."}, "notes": ["BoltzTraP2 interpolated the bands from 279 k-points that symmetry leaves distinct, and misses further points near the edges by about 1 meV.", "Each mass is that of one parabolic band with as many electrons and the same conductivity or Seebeck coefficient.", "The values without an axis are for grains of all orientations side by side.", "While one sign of carrier conducts, the coefficient depends on how the relaxation time changes with energy, and not on its length. The second set of values has scattering in proportion to the density of states, which in doped crystals missed measurements by more, nearly always falling short, and sometimes had the wrong sign.", "The highest power factor is sought among the dopings of 10¹⁷ to 10²¹ per cm³ that give the coefficient the carriers' own sign, and leave the Fermi level within 0.5 eV of the gap.", "Doping only moves the Fermi level in the static crystal's bands, which is crude at 10²¹ per cm³. Phonon drag and polarons are left out, and whether the crystal can be so doped or so heated isn't calculated.", "The remaining notes are on the crystal's structure and ground state.", "Ho is calculated as trivalent, with its 4f electrons held in the core, so their moment and levels are left out. Its PAW file is pslibrary's, regenerated with an added f projector that was set by agreement with VASP.", "The gap in r²SCAN+rVV10 is usually too narrow, but the 4f levels that are left out, above all Pr's and Tb's, can really lie inside a wide gap, and make the real one narrower still."], "caution": "Some of these results are doubtful; see the notes after them.", "structure": {"cell": {"a": 3.996, "c": 21.785}, "sites": [["K", "3a", 0, 0, 0], ["Ho", "3b", 0, 0, 0.5], ["S", "6c", 0, 0, 0.2344]], "relaxed_in": "r²SCAN+rVV10", "starting_structure": "a measured one from the Crystallography Open Database"}, "values": {"net_doping_per_cm3": [1e+18, 1e+19, 1e+20, 1e+21], "seebeck_coefficient_microvolt_per_K": {"300 K": [-531, -335, -152, -41], "600 K": [-622, -424, -232, -81], "900 K": [-676, -478, -284, -116]}, "seebeck_coefficient_with_scattering_by_density_of_states_microvolt_per_K": {"300 K": [-481, -286, -114, -22], "600 K": [-572, -374, -186, -47], "900 K": [-624, -426, -232, -72]}, "seebeck_coefficient_by_axis_microvolt_per_K": {"a": {"300 K": [-532, -335, -153, -43], "600 K": [-624, -426, -234, -84], "900 K": [-680, -482, -287, -121]}, "c": {"300 K": [-529, -332, -150, -37], "600 K": [-617, -419, -226, -70], "900 K": [-665, -467, -271, -95]}}, "conductivity_over_relaxation_time_1e18_per_ohm_m_s": {"300 K": [0.053, 0.53, 5.3, 48], "600 K": [0.052, 0.51, 5.1, 47], "900 K": [0.05, 0.5, 4.9, 46]}, "conductivity_over_relaxation_time_by_axis_1e18_per_ohm_m_s": {"a": {"300 K": [0.06, 0.6, 6.0, 55], "600 K": [0.059, 0.59, 5.8, 55], "900 K": [0.057, 0.57, 5.7, 54]}, "c": {"300 K": [0.04, 0.4, 3.9, 33], "600 K": [0.037, 0.37, 3.7, 31], "900 K": [0.035, 0.35, 3.4, 29]}}, "fermi_level_above_the_conduction_band_bottom_eV": {"300 K": [-0.1, -0.03, 0.05, 0.25], "600 K": [-0.25, -0.12, 0.01, 0.25], "900 K": [-0.42, -0.24, -0.05, 0.23]}, "conductivity_mass_in_electron_masses": {"300 K": [0.53, 0.53, 0.54, 0.59], "600 K": [0.55, 0.55, 0.55, 0.6], "900 K": [0.57, 0.57, 0.57, 0.61]}, "seebeck_mass_in_electron_masses": {"300 K": [1.3, 1.3, 1.3, 1.4], "600 K": [1.4, 1.4, 1.4, 1.4], "900 K": [1.4, 1.4, 1.4, 1.4]}, "highest_power_factor_over_relaxation_time_1e10_W_per_m_K2_s": {"300 K": 12, "600 K": 34, "900 K": 62}, "doping_at_that_power_factor_per_cm3": {"300 K": 1e+20, "600 K": 4e+20, "900 K": 8e+20}, "seebeck_coefficient_at_that_power_factor_microvolt_per_K": {"300 K": -129, "600 K": -134, "900 K": -132}, "gap_of_these_bands_eV": 3.23}, "ground_state": {"method": "r²SCAN+rVV10", "program": "our DFT code", "energy_above_hull_meV_per_atom": 0, "magnetic_order_without_4f_moments": "none"}, "notes_on_the_results": {"notes": ["The bands are r²SCAN's, corrected by a fit to HSE06's own levels at 58 k-points. Near the edges the fit misses a point that is left out of it by about 1 meV, on average.", "The bands have a gap of 3.23 eV, against a gap of 2.68 eV in r²SCAN. The 4f electrons of Ho are held in the core. That leaves out their moments, which would scatter the carriers, and their levels, which may lie in the gap and trap them.", "Within 0.3 eV of their bottom, the conduction bands have minima at the zone-boundary point k = (0, 0.5, 1) (3 valleys). Here k is in the reciprocal axes of the conventional cell. Valleys with a barrier of under 15 meV between them count as one.", "These bands leave out spin–orbit coupling, which our DFT code can't give with the PAW files that we made to hold 4f in the core. It would change the coefficient wherever it splits or moves a band's edge. In VASP's r²SCAN, the bands have a gap of 2.64 eV with it, and a gap of 2.70 eV without.", "The remaining notes are on the crystal's structure and ground state.", "Learned potentials relaxed some other structures of this formula and put them higher, and DFT didn't calculate them, so one may still be lower."]}, "run_times": {"this_property": ["Our DFT code, r²SCAN single point, 2 runs (4 atoms): 6 s (108 k-points) and 8 s (400 k-points) on 4 vCPUs (AMD EPYC).", "Our DFT code, r²SCAN single point with band energies, 7 runs (4 atoms, 108 k-points): from 6 s (bands at 10 k-points) to 8 s (bands at 133 k-points) on 4 vCPUs (AMD EPYC), summing to 49 s.", "Gaussian-process model of a hybrid's correction to the bands, 3 runs: 1 to 2 s each on 4 vCPUs (AMD EPYC), summing to 4 s.", "Our DFT code, HSE06 single point with band energies, 2 runs (4 atoms, 50 k-points, light settings): 52 s (bands at 20 k-points) and 62 s (bands at 28 k-points) on 16 vCPUs (AMD EPYC).", "BoltzTraP2, band interpolation and Boltzmann transport (4 atoms, 4 bands, 279 irreducible k-points): 5 s on 4 vCPUs (AMD EPYC).", "BoltzTraP2, band interpolation and search for valleys (4 atoms, 4 bands, 279 irreducible k-points): 4 s on 4 vCPUs (AMD EPYC).", "Together these used 35 vCPU-minutes."]}}